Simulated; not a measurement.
{"formula": "Hf2SeS3", "space_group": "P-3m1", "property": "large polarons", "method": {"name": "r²SCAN+rVV10, by Fröhlich's model and Feynman's solution of it, from the band masses, the Born charges and the vibrations at Γ, with the response to a field in r²SCAN", "program": "dft", "known_error": "In our tests on six simple semiconductors and halides, the electrons' coupling lay within 20% of the value that follows from measurements in five (listed by Devreese, arXiv:cond-mat/0004497) and was half of it in CuCl (whose measured phonon we took from memory), and holes, edges of d or f bands and compounds of Pb, Bi or Po weren't tested."}, "notes": ["Spin–orbit coupling is left out. Where an edge is made of the levels of Hf or Se, other than s levels, it can change that carrier's mass severalfold, and the other values change with the mass.", "Masses are in electron masses, at the polar phonons' energy from each band edge, and α is the Fröhlich coupling. The model leaves out short-range forces, which can trap a carrier whatever its α.", "Here k is in the reciprocal vectors of the cell that is given."], "caution": "Some of these results are doubtful; see the notes after them.", "structure": {"cell": {"a": 7.316, "c": 5.995}, "sites": [["Hf", "1a", 0, 0, 0], ["Hf", "3e", 0.5, 0, 0], ["Se", "2d", "1/3", "2/3", 0.2693], ["S", "6i", 0.1669, 0.8331, 0.7631]], "relaxed_in": "r²SCAN+rVV10", "starting_structure": "a calculated one from the Alexandria database"}, "values": {"electron_frohlich_coupling": 1.26, "electron_polaron_binding_meV": 40, "electron_polaron_mass_m_e": 0.65, "hole_frohlich_coupling": 1.74, "hole_polaron_binding_meV": 58, "hole_polaron_mass_m_e": 1.3, "mean_longitudinal_polar_phonon_meV": 32}, "ground_state": {"method": "r²SCAN+rVV10", "program": "dft", "energy_above_hull_meV_per_atom": 3, "magnetic_order": "none"}, "notes_on_the_results": {"notes": ["ε∞ is 8.00 and ε₀ is 26.8, and 1/ε∞ − 1/ε₀, as a mean over directions, is 0.0826. The longitudinal polar modes that screen most lie between 20 and 39 meV.", "Electrons, at A: the conductivity mass is 0.50, and α uses ⟨√m⟩² = 0.54. Summed over the polar modes, α is 1.26, and with a mean phonon of 31 meV the length √(ħ/2mω) is 15.1 Å. The polaron is bound by 40.2 meV, and its mass is 0.65.", "Holes, at a point near k = (0.15, 0.04, 0): the conductivity mass is 0.75, and α uses ⟨√m⟩² = 1.1. Summed over the polar modes, α is 1.74, and with a mean phonon of 33 meV the length √(ħ/2mω) is 10.4 Å. The polaron is bound by 58.4 meV, and its mass is 1.3. With the band's anisotropy, the coupling is taken to add to the polaron's mass as α = 2.72 would in a round band. By direction and band, the masses run from about 0.29 to 4.5 or more, so one mass stands for them only roughly. Another valley at a point near k = (0.01, 0, 0.21), 0.10 eV further from the gap, is left out.", "With so narrow a calculated gap, ε∞ and a light band's mass can be far off, and the polarons' values with them.", "The remaining notes are on the crystal's structure and ground state.", "At its size, the gap in r²SCAN+rVV10 is typically 20 to 40% too narrow, by our tests, and can be under half the real one."]}, "run_times": {"this_property": ["r²SCAN+rVV10 finite-difference Γ-point phonons with their ground state (12 atoms, 150 k-points): 81 s on 16 vCPUs (AMD EPYC).", "r²SCAN DFPT permittivity and Born charges with their ground state (12 atoms, 150 k-points, 576-point k-mesh for the density and further k-points of its own for the field's response): 1.8 min on 16 vCPUs (AMD EPYC).", "r²SCAN+rVV10 single point with band energies, 2 runs (12 atoms, 48 k-points): 8 s (bands at 56 k-points) and 33 s (bands at 393 k-points) on 16 vCPUs (AMD EPYC).", "r²SCAN+rVV10 single point with band energies, 4 runs (12 atoms, 48 k-points): from 10 s (bands at 6 k-points) to 14 s (bands at 12 k-points) on 4 vCPUs (AMD EPYC), summing to 49 s.", "Together these used 64 vCPU-minutes."]}}